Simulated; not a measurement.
{"film": "amorphous SiO₂ of ordinary density, built by bond switching", "guest": "Re", "method": "Plane-wave PAW DFT in our DFT code, at Γ, in fixed periodic cells with one added atom of the guest. Many starts were proposed by a learned potential, and r²SCAN found every structure here, with a cutoff of 330 eV, coarse grids and a held total spin. Energies are single points at those structures, with a free spin and the program's search for lower electronic states, in r²SCAN, r²SCAN+rVV10 and PBEsol at 570 eV, and in HSE06 and DD-PBE0 at 510 eV. (The cutoffs are smooth, and the program's warnings quote their upper ends, 10% higher.) Another method may prefer another site, spin or path than r²SCAN's. DD-PBE0 is PBE0 with 1/ε∞ of exact exchange, here 0.47. A full shell with a wide gap was tested for a magnetic state only in r²SCAN. There is no spin–orbit coupling, and no thermal or zero-point term. A cell's highest filled and lowest empty Kohn–Sham levels are given where they lie at the guest, shifted for its images, which can put them outside the gap.", "cells": "The film is modelled by 5 periodic cells, with no surface, which were chosen from 12 for a low energy and a wide gap. Each was built from chosen groups, with no dangling bond, by Wooten, Winer and Weaire's bond switching on our own rough springs, at a chosen 2.2 g/cm³, so its chemistry is assumed, and a deposited film has more defects. The learned potential PET-MAD-S 1.6 then relaxed each, with or without a brief anneal, and kept whichever of 50 or more local disturbances lowered it, and r²SCAN+rVV10 relaxed it to zero stress. This record uses 2 of them.", "check_against_measurements": "We found no measured energy of solution or charge level to check these against. Ten ions' bonds in silica, two silicate glasses and As₂Se₃ were a mean of 3.7% from those in X-ray absorption, and mostly too long, which missed our mark of 3%. The measured ions have compensating charges nearby, which these lack, and six are in a glass of another composition.", "known_errors": "Cells scatter by a median 0.14 eV, and in 10 trials another seed's first search moved the stablest energy by a mean of 0.15 eV (each about 6% of a typical one), and at worst by 0.65 eV. In cells four times as large, 9 energies at charge +1 moved by a mean of 0.02 eV (about 1%), 16 at +2 by 0.10 eV (2%), and 10 at higher charges by 0.25 eV (5%), and at worst by 0.53 eV. About a tenth of charged sites have a potential that is centred away from the guest, and can be further off. VASP's r²SCAN, at the same structures, differed from 21 energies of solution by a mean of 0.04 eV (1.5%). A search twice as hard found a site over 0.1 eV lower for 16 of 81 charges, and ended that much higher for 3. Real films have rarer and deeper sites, and other defects, than a few small cells do, and their density may differ.", "film_alone": {"atoms_in_a_cell": {"Si": 36, "O": 72}, "density_g_per_cm3": 2.27, "r²SCAN_permittivity_at_Γ_as_a_median_of_three_cells": {"static": 3.81, "optical": 2.13}, "gap_at_Γ_eV": {"r²SCAN": 6.45, "r²SCAN+rVV10": 6.32, "PBEsol": 5.72, "HSE06": 7.55, "DD-PBE0": 10.63}}, "definitions": "An energy of solution is that of moving one atom from its own crystal (hcp Re, relaxed in each semilocal method on a dense mesh), or from the vacuum, to the lowest site found in a cell. Any electrons go to or from the middle of that method's gap. A real contact sets another Fermi level, and each eV higher adds the charge × 1 eV, so a negative energy needn't mean that the metal dissolves. A charge is the whole cell's, and needn't be the guest's oxidation state. Its images are corrected by Kumagai and Oba's scheme. Charges from 0 to +3 were tried. A learned potential relaxed over 100 starts in a cell, in its voids and its bonds, and at each charge r²SCAN relaxed the lowest few and some others. The guest replaces no atom, so a slow reaction with the film could end lower. A charge has values only if r²SCAN leaves no loose electron, hole or spin in the film in at least half of the cells, though the film's own bonds may take up or give a pair of electrons. A level under 0 or over the gap lies in a band. Two of the film's atoms count as bonded up to 0.33 Å over their covalent radii's sum, unless both are Si, Ge, B or P and they share two or more N, O or C neighbours. A bond is listed as broken or made only if their distance also changes by over 0.5 Å, and a metal's contacts with metals, Si or Ge aren't listed.", "stablest_charge_at_mid-gap": {"r²SCAN": "0", "r²SCAN+rVV10": "0", "PBEsol": "0", "HSE06": "+1", "DD-PBE0": "+1"}, "its_mean_energy_of_solution_eV": {"from_its_crystal": {"r²SCAN": 6.04, "r²SCAN+rVV10": 6.08, "PBEsol": 6.47}, "from_the_free_atom": {"r²SCAN": -1.47, "r²SCAN+rVV10": -1.88, "PBEsol": -2.32, "HSE06": -1.01, "DD-PBE0": -0.8}}, "references'_moments_μB": {"the_free_atom": 5.0}, "mean_charge_levels_over_the_valence_edge_eV": {"r²SCAN": {"+3/+2": 0.42, "+2/+1": 1.43, "+1/0": 3.11}, "r²SCAN+rVV10": {"+3/+2": 0.43, "+2/+1": 1.45, "+1/0": 3.1}, "PBEsol": {"+3/+2": 0.36, "+2/+1": 0.69, "+1/0": 2.79}, "HSE06": {"+3/+2": 1.27, "+2/+1": 2.44, "+1/0": 4.04}, "DD-PBE0": {"+3/+2": 3.06, "+2/+1": 4.85, "+1/0": 5.95}}, "methods_agree_on": {"the_stablest_charge": false, "the_sign_from_its_crystal": true, "the_sign_from_the_free_atom": true}, "by_charge": {"0": {"mean_from_its_crystal_eV": {"r²SCAN": 6.04, "r²SCAN+rVV10": 6.08, "PBEsol": 6.47}, "mean_from_the_free_atom_eV": {"r²SCAN": -1.47, "r²SCAN+rVV10": -1.88, "PBEsol": -2.32, "HSE06": -0.75, "DD-PBE0": -0.16}, "r²SCAN_lowest_sites": {"cell 1": {"from_its_crystal_eV": 6.19, "film's_bonds_changed": {"broken": {"Si–O": 2}}, "neighbours_Å": "O 1.69, O 2.27, Si 2.37, O 2.40, Si 2.40", "guest's_Bader_charge_e": 0.53, "cell's_moment_μB": 1.0, "guest's_Hirshfeld_moment_μB": 0.68, "highest_filled_level": {"over_the_film's_valence_edge_eV": 3.34, "share_on_the_guest": 0.56}, "lowest_empty_level": {"over_the_film's_valence_edge_eV": 4.89, "share_on_the_guest": 0.53}, "atoms_within_3.6_Å_of_the_guest_xyz": "O -1.08 -0.27 1.27; O -0.66 -0.42 -2.13; Si 0.30 2.34 0.19; O 1.68 0.26 -1.69; Si 1.98 -0.40 1.31; Si 0.80 -0.34 -2.94; O 3.06 -0.98 0.19; Si -2.18 0.29 -2.38; O -3.07 -0.18 -1.11; O -1.12 3.01 0.72; O 1.68 -1.55 2.41; Si 3.21 -0.13 -1.16; O 1.42 2.87 1.26; O 0.73 3.27 -1.12"}, "cell 2": {"from_its_crystal_eV": 5.89, "film's_bonds_changed": {"broken": {"Si–O": 1}}, "neighbours_Å": "O 1.89, O 2.12, Si 2.30", "guest's_Bader_charge_e": 0.29, "cell's_moment_μB": 3.0, "guest's_Hirshfeld_moment_μB": 2.53, "highest_filled_level": {"over_the_film's_valence_edge_eV": 3.91, "share_on_the_guest": 0.77}, "lowest_empty_level": {"over_the_film's_valence_edge_eV": 5.5, "share_on_the_guest": 0.66}, "atoms_within_3.6_Å_of_the_guest_xyz": "O -1.29 -1.24 -0.62; O 1.60 1.33 0.40; Si 1.51 -1.64 0.59; O -0.20 2.86 -0.75; Si 1.37 2.79 -0.34; O 2.98 -0.89 0.81; Si 2.96 0.68 1.13; O 1.65 -2.75 -0.60; Si -2.26 -1.53 -1.85; O 1.26 -2.65 1.87; O -1.49 2.84 1.49"}}}, "+1": {"mean_from_its_crystal_eV": {"r²SCAN": 6.15, "r²SCAN+rVV10": 6.14, "PBEsol": 6.53}, "mean_from_the_free_atom_eV": {"r²SCAN": -1.36, "r²SCAN+rVV10": -1.82, "PBEsol": -2.25, "HSE06": -1.01, "DD-PBE0": -0.8}, "r²SCAN_lowest_sites": {"cell 1": {"from_its_crystal_eV": 6.5, "charge_correction_in_that_eV": 0.43, "film's_bonds_changed": {"broken": {"Si–O": 2}}, "neighbours_Å": "O 1.66, O 2.18, O 2.21, Si 2.42, Si 2.45", "guest's_Bader_charge_e": 0.57, "cell's_moment_μB": 0, "highest_filled_level": {"over_the_film's_valence_edge_eV": 0.54, "share_on_the_guest": 0.73}, "lowest_empty_level": {"over_the_film's_valence_edge_eV": 2.5, "share_on_the_guest": 0.59}, "atoms_within_3.6_Å_of_the_guest_xyz": "O -0.93 -0.12 1.36; O -0.68 -0.51 -2.00; O 1.58 0.13 -1.54; Si 0.29 2.37 0.38; Si 1.96 -0.45 1.41; Si 0.76 -0.45 -2.87; O 2.98 -1.10 0.29; Si -2.24 0.19 -2.27; O -3.10 -0.27 -0.98; O -1.17 2.93 0.86; O 1.50 -1.55 2.48; Si 3.18 -0.21 -1.04; O 0.73 3.21 -0.95; O 1.37 2.78 1.48; O -1.93 1.76 -2.30"}, "cell 2": {"from_its_crystal_eV": 5.8, "charge_correction_in_that_eV": 0.42, "film's_bonds_changed": {"broken": {"Si–O": 1}}, "neighbours_Å": "O 1.87, O 2.11, Si 2.44", "guest's_Bader_charge_e": 0.82, "cell's_moment_μB": 4.0, "guest's_Hirshfeld_moment_μB": 3.41, "highest_filled_level": {"over_the_film's_valence_edge_eV": 1.1, "share_on_the_guest": 0.62}, "lowest_empty_level": {"over_the_film's_valence_edge_eV": 2.84, "share_on_the_guest": 0.8}, "atoms_within_3.6_Å_of_the_guest_xyz": "O -1.20 -1.23 -0.75; O 1.67 1.26 0.27; Si 1.64 -1.75 0.46; O -0.12 2.70 -0.91; Si 1.47 2.73 -0.51; O 1.59 -2.67 -0.84; O 3.04 -0.94 0.61; Si 3.07 0.65 0.97; O -1.40 2.70 1.30; Si -2.17 -1.57 -1.99; O 1.31 -2.71 1.71; O -1.13 -2.32 2.34"}}}, "+2": {"mean_from_its_crystal_eV": {"r²SCAN": 7.94, "r²SCAN+rVV10": 7.86, "PBEsol": 8.7}, "mean_from_the_free_atom_eV": {"r²SCAN": 0.43, "r²SCAN+rVV10": -0.1, "PBEsol": -0.09, "HSE06": 0.32, "DD-PBE0": -0.34}, "r²SCAN_lowest_sites": {"cell 1": {"from_its_crystal_eV": 7.95, "charge_correction_in_that_eV": 1.63, "film's_bonds_changed": "none", "neighbours_Å": "O 2.06, O 2.06, O 2.08, O 2.09", "guest's_Bader_charge_e": 1.34, "cell's_moment_μB": 3.0, "guest's_Hirshfeld_moment_μB": 2.54, "highest_filled_level": {"over_the_film's_valence_edge_eV": 0.86, "share_on_the_guest": 0.75}, "lowest_empty_level": {"over_the_film's_valence_edge_eV": 2.26, "share_on_the_guest": 0.73}, "atoms_within_3.6_Å_of_the_guest_xyz": "O 0.31 1.87 0.83; O -1.82 -0.34 0.92; O -0.19 -1.90 -0.82; O 0.91 -0.04 -1.88; Si -2.74 0.81 0.02; Si 0.41 -1.59 -2.34; Si 0.15 -3.14 0.28; O -2.65 0.72 -1.58; O -0.86 -2.69 1.45; Si -2.30 -1.94 1.27; O -2.29 2.28 0.50; Si 1.76 2.21 1.66; Si 0.86 1.32 -2.90; Si -0.94 3.05 0.91; O -0.54 2.08 -2.56; O 1.71 -2.94 0.55; O 2.99 1.82 0.74"}, "cell 2": {"from_its_crystal_eV": 7.92, "charge_correction_in_that_eV": 1.67, "film's_bonds_changed": "none", "neighbours_Å": "O 2.09, O 2.10, O 2.50", "guest's_Bader_charge_e": 1.44, "cell's_moment_μB": 5.0, "guest's_Hirshfeld_moment_μB": 4.34, "highest_filled_level": {"over_the_film's_valence_edge_eV": -0.59, "share_on_the_guest": 0.65}, "lowest_empty_level": {"over_the_film's_valence_edge_eV": 1.81, "share_on_the_guest": 0.8}, "atoms_within_3.6_Å_of_the_guest_xyz": "O 0.61 -1.60 -1.19; O -0.66 1.90 0.61; O 2.33 0.71 -0.56; O 0.57 2.19 -1.63; O -1.97 -1.63 -1.43; O -1.09 0.48 2.68; Si -0.67 2.86 -0.82; Si -0.68 -1.96 -2.33; O -0.55 -2.81 1.38; Si -1.65 1.86 2.01; Si 2.07 -2.44 -0.75; Si 2.20 2.15 -1.33; O -2.88 -1.73 1.03; O -2.11 2.54 -1.42"}}}, "+3": {"mean_from_its_crystal_eV": {"r²SCAN": 10.74, "r²SCAN+rVV10": 10.59, "PBEsol": 11.2}, "mean_from_the_free_atom_eV": {"r²SCAN": 3.24, "r²SCAN+rVV10": 2.63, "PBEsol": 2.41, "HSE06": 2.83, "DD-PBE0": 1.91}, "r²SCAN_lowest_sites": {"cell 1": {"from_its_crystal_eV": 10.69, "charge_correction_in_that_eV": 3.65, "film's_bonds_changed": "none", "neighbours_Å": "O 2.04, O 2.04, O 2.05, O 2.06, O 2.65", "guest's_Bader_charge_e": 1.9, "cell's_moment_μB": 4.0, "guest's_Hirshfeld_moment_μB": 3.31, "highest_filled_level": {"over_the_film's_valence_edge_eV": -2.24, "share_on_the_guest": 0.58}, "lowest_empty_level": {"over_the_film's_valence_edge_eV": 0.01, "share_on_the_guest": 0.74}, "atoms_within_3.6_Å_of_the_guest_xyz": "O -0.12 -1.89 -0.75; O 0.88 -0.03 -1.84; O -1.76 -0.28 1.01; O 0.28 1.85 0.86; O -2.18 0.77 -1.31; Si 0.44 -1.62 -2.31; Si -2.76 0.88 0.20; O -0.77 -2.60 1.53; Si 0.20 -3.15 0.38; Si -2.24 -1.91 1.38; Si 1.74 2.23 1.72; Si 0.97 1.35 -2.87; O -2.34 2.32 0.74; Si -0.95 3.09 1.05; O -0.41 2.16 -2.60; O 1.76 -2.89 0.62; O 2.97 1.80 0.81"}, "cell 2": {"from_its_crystal_eV": 10.8, "charge_correction_in_that_eV": 3.64, "film's_bonds_changed": "none", "neighbours_Å": "O 2.04, O 2.05, O 2.05, O 2.12, O 2.63", "guest's_Bader_charge_e": 1.91, "cell's_moment_μB": 4.0, "guest's_Hirshfeld_moment_μB": 3.31, "lowest_empty_level": {"over_the_film's_valence_edge_eV": 0.1, "share_on_the_guest": 0.78}, "atoms_within_3.6_Å_of_the_guest_xyz": "O -1.09 0.39 1.68; O 0.92 -0.84 -1.63; O 0.60 1.90 -0.49; O -0.24 -2.10 0.13; O 1.28 -0.31 2.27; Si -0.02 -2.28 -1.59; Si -0.20 -0.39 2.91; O -2.93 0.90 0.04; O 2.81 0.91 -1.09; O -1.47 -1.86 -2.08; Si 2.11 0.20 -2.37; Si 2.29 2.23 -0.31; Si -0.53 3.18 -0.50; Si -2.81 0.71 1.63; Si -1.14 -2.78 1.48; O -0.76 -1.87 2.77; O -0.93 3.14 1.04; O -1.71 2.70 -1.45; O 2.47 2.21 1.27"}}}}, "doubts": ["Some of these results are doubtful; see the notes after them."], "notes_on_the_results": {"doubts": ["No lower charge than the stablest was tried.", "At charge 0, the cells' sites rank quite differently in PBEsol and DD-PBE0 than in r²SCAN, so the mean there is probably too high, and its levels unsure.", "At charge +1, the cells' sites rank quite differently in PBEsol and DD-PBE0 than in r²SCAN, so the mean there is probably too high, and its levels unsure."]}, "run_times": ["the guest's starting places, by geometry alone, 2 runs: 8 to 9 s each on 4 vCPUs (AMD EPYC 9755).", "relaxations with a learned potential, and not DFT, 16 runs (109 atoms): 4 to 21 s each on one shared H100.", "relaxations at each charge, in r²SCAN at the searches' cutoff, in our DFT code, 2 runs (109 atoms): 281 to 316 s each on one H100.", "single points in r²SCAN, then r²SCAN+rVV10, then PBEsol, with the search for lower states, in our DFT code, 10 runs (108 to 109 atoms): 51 to 469 s each on 8 vCPUs (AMD EPYC, AMD EPYC 9755).", "single points in HSE06, then DD-PBE0, with the search for lower states, in our DFT code, 2 runs (108 atoms): 14 to 21 s each on one H200.", "single points in HSE06, then DD-PBE0, with the search for lower states, in our DFT code, 8 runs (109 atoms): 28 to 101 s each on one H100.", "relaxations of the film with the guest taken out, in r²SCAN at the searches' cutoff, in our DFT code, 2 runs (108 atoms): 230 to 373 s each on 4 vCPUs (AMD EPYC 9755).", "the free atom in r²SCAN, in our DFT code (1 atoms): 25 s on 8 vCPUs (AMD EPYC).", "the free atom in r²SCAN+rVV10, in our DFT code (1 atoms): 38 s on 8 vCPUs (AMD EPYC).", "the free atom in PBEsol, in our DFT code (1 atoms): 18 s on 8 vCPUs (AMD EPYC).", "the free atom in HSE06, in our DFT code (1 atoms): 29 s on 8 vCPUs (AMD EPYC).", "the free atom in DD-PBE0, in our DFT code (1 atoms): 63 s on 8 vCPUs (AMD EPYC 9755).", "the guest's own crystal, relaxed in r²SCAN, in our DFT code (2 atoms): 18 s on 8 vCPUs (AMD EPYC).", "the guest's own crystal, relaxed in r²SCAN+rVV10, in our DFT code (2 atoms): 19 s on 8 vCPUs (AMD EPYC).", "the guest's own crystal, relaxed in PBEsol, in our DFT code (2 atoms): 13 s on 8 vCPUs (AMD EPYC)."]}